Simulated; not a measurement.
{"formula": "C7H6AgNO2", "space_group": "Pna2_1", "property": "orbital make-up of the electronic states", "method": {"name": "r²SCAN+rVV10, with Löwdin's projections of the states", "program": "our DFT code", "known_error": "In our tests on 61 crystals, our DFT code and VASP agreed within 0.05 eV on a centre and 1 point on a share nine times in ten, but another choice of orbitals often changes a share by 10 to 60% of itself, and typically moves a centre by 0.1 eV, or by 0.3 for an early metal's d and 0.7 for a metal's p."}, "notes": ["Our DFT code projects the states on free atoms' orbitals, made orthogonal by Löwdin's method, and our own script averages over energy, so counts and shares are approximate.", "A shell's centre is the mean energy of the middle 80% of its filled states, over all its element's atoms, and its marks are the means around their 10% and 90% points. Its count includes its share of the bonds, so a formally empty shell has one too.", "Energies are from the valence-band top, and states are counted down to −12 eV. A shell may have gaps between its marks, so its centre is a mean and needn't be a level. Weight in a distant band can pull a mark far out, and the centre too.", "The shares of the highest filled and the lowest empty state are means over any states that are degenerate with them. Those within 0.3 eV can differ, since a flatter band nearby can outweigh that state.", "The rest of the states lies in shells that aren't named, such as most elements' outer s, or in no orbital, as between the atoms. Most metals' empty p shells aren't projected on, so their neighbours' counts and shares take in part of that weight.", "The remaining notes are on the crystal's structure and ground state.", "r²SCAN+rVV10 puts Cu's and Ag's filled d levels too high, so such a compound's gap is typically 0.6 to 1.1 eV too narrow, and can close."], "caution": "Some of these results are doubtful; see the notes after them.", "structure": {"cell": {"a": 5.838, "b": 23.654, "c": 4.854}, "sites": [["Ag", "4a", 0.2099, 0.2329, 0.025], ["C", "4a", 0.015, 0.0958, 0.0796], ["C", "4a", 0.0478, 0.8656, 0.7838], ["C", "4a", 0.0928, 0.4144, 0.3336], ["C", "4a", 0.1327, 0.9474, 0.5035], ["C", "4a", 0.1541, 0.3309, 0.6346], ["C", "4a", 0.1547, 0.4527, 0.1314], ["C", "4a", 0.237, 0.3702, 0.413], ["O", "4a", 0.036, 0.6603, 0.2424], ["O", "4a", 0.2145, 0.7893, 0.1972], ["N", "4a", 0.109, 0.1782, 0.3551], ["H", "4a", 0.0338, 0.2023, 0.5058], ["H", "4a", 0.0704, 0.5815, 0.9383], ["H", "4a", 0.0374, 0.486, 0.0723], ["H", "4a", 0.0821, 0.9767, 0.3428], ["H", "4a", 0.1795, 0.1011, 0.9782], ["H", "4a", 0.2567, 0.1622, 0.4386]], "relaxed_in": "r²SCAN+rVV10", "starting_structure": "a measured one from the Crystallography Open Database"}, "values": {"filled_shells": {"Ag 4d": {"electrons_per_atom": 9.8, "centre_eV": -2.66, "lower_mark_eV": -4.1, "upper_mark_eV": -1.4}, "C 2p": {"electrons_per_atom": 2.7, "centre_eV": -5.6, "lower_mark_eV": -10.3, "upper_mark_eV": -1.7}, "O 2p": {"electrons_per_atom": 4.7, "centre_eV": -4.19, "lower_mark_eV": -8.1, "upper_mark_eV": -1.5}, "N 2p": {"electrons_per_atom": 4.1, "centre_eV": -6.45, "lower_mark_eV": -9.6, "upper_mark_eV": -2.0}, "H 1s": {"electrons_per_atom": 0.6, "centre_eV": -6.84, "lower_mark_eV": -10.5, "upper_mark_eV": -4.0}}, "shares_within_0.3_eV_of_the_valence_band_top_percent": {"Ag 4d": 47, "O 2p": 15, "N 2p": 15, "C 2p": 12, "the rest": 11}, "shares_within_0.3_eV_of_the_conduction_band_bottom_percent": {"C 2p": 75, "O 2p": 14, "N 2p": 1, "H 1s": 1, "Ag 4d": 1, "the rest": 8}, "shares_of_the_highest_filled_state_percent": {"Ag 4d": 47, "N 2p": 16, "O 2p": 16, "C 2p": 11, "the rest": 9}, "shares_of_the_lowest_empty_state_percent": {"C 2p": 70, "O 2p": 13, "Ag 4d": 1, "H 1s": 1, "N 2p": 1, "the rest": 14}}, "ground_state": {"method": "r²SCAN+rVV10", "program": "our DFT code", "energy_above_hull_meV_per_atom": 203, "magnetic_order": "none"}, "notes_on_the_results": {"notes": ["What a shell has below the lowest energy that is counted, as in the 2s bands of N, O and F, is left out, so its count can be short. That limit may run through a band here, so the marks and centres of C 2p and H 1s may depend on it.", "The remaining notes are on the crystal's structure and ground state.", "Its volume ends 5% smaller than in the measured structure from which it began. The calculation leaves out thermal and zero-point expansion."]}, "run_times": {"this_property": ["Our DFT code, r²SCAN+rVV10 single point with density of states (68 atoms, 75 k-points, 360-point k-mesh for the density of states): 5.8 min on 16 vCPUs (Intel Xeon)."]}}